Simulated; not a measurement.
{"formula": "Ni5CuAl2", "space_group": "I4/mmm", "property": "orbital make-up of the electronic states", "method": {"name": "r²SCAN, with Löwdin's projections of the states", "program": "our DFT code", "known_error": "In our tests on 61 crystals, our DFT code and VASP agreed within 0.05 eV on a centre and 1 point on a share nine times in ten, but another choice of orbitals often changes a share by 10 to 60% of itself, and typically moves a centre by 0.1 eV, or by 0.3 for an early metal's d and 0.7 for a metal's p."}, "notes": ["Our DFT code projects the states on free atoms' orbitals, made orthogonal by Löwdin's method, and our own script averages over energy, so counts and shares are approximate.", "A shell's centre is the mean energy of the middle 80% of its filled states, over all its element's atoms, and its marks are the means around their 10% and 90% points. Its count includes its share of the bonds, so a formally empty shell has one too.", "Energies are from the Fermi level, and states are counted down to −12 eV, or −17 for Al 3p. A shell may have gaps between its marks, so its centre is a mean and needn't be a level. Weight in a distant band can pull a mark far out, and the centre too.", "Densities of states are of both spins, and are converged to about 5%, except beside narrow peaks and in dips. Those at the Fermi level are averaged over about 0.1 eV, so beside a steep edge they take in its tail.", "The rest of the states lies in shells that aren't named, such as most elements' outer s, or in no orbital, as between the atoms. Most metals' empty p shells aren't projected on, so their neighbours' counts and shares take in part of that weight."], "caution": "The crystal's structure or ground state is in some doubt; see the notes after the results.", "structure": {"cell": {"a": 5.064, "c": 6.911}, "sites": [["Ni", "2a", 0, 0, 0], ["Ni", "8f", 0.25, 0.25, 0.25], ["Cu", "2b", 0, 0, 0.5], ["Al", "4c", 0, 0.5, 0]], "relaxed_in": "r²SCAN", "starting_structure": "a calculated one from the Alexandria database"}, "values": {"filled_shells": {"Ni 3d": {"electrons_per_atom": 8.9, "centre_eV": -1.86, "lower_mark_eV": -3.8, "upper_mark_eV": -0.6}, "Cu 3d": {"electrons_per_atom": 9.7, "centre_eV": -3.32, "lower_mark_eV": -4.6, "upper_mark_eV": -1.5}, "Al 3p": {"electrons_per_atom": 2.4, "centre_eV": -4.32, "lower_mark_eV": -7.4, "upper_mark_eV": -1.7}}, "states_at_the_fermi_level_per_eV_per_atom": 0.49, "mean_states_per_eV_per_atom_in_ranges_from_the_fermi_level": {"−1.5 to 0 eV": 1.84, "−0.3 to 0 eV": 0.69, "0 to 0.3 eV": 0.43, "0 to 1.5 eV": 0.37}, "shares_at_the_fermi_level_percent": {"Ni 3d": 76, "Al 3p": 7, "Cu 3d": 3, "the rest": 15}, "states_at_the_fermi_level_per_eV_per_atom_of_its_element": {"Ni 3d": 0.6, "Cu 3d": 0.1, "Al 3p": 0.14}}, "ground_state": {"method": "r²SCAN", "program": "our DFT code", "energy_above_hull_meV_per_atom": 7, "magnetic_order": "ferromagnetic"}, "notes_on_the_results": {"notes": ["Within 1.5 eV of the Fermi level the density of states, per eV and atom and averaged over about 0.1 eV, is highest (2.75) at −1.20 eV. Within 1.5 eV of the Fermi level it is lowest (0.21) at +0.50 eV.", "The remaining notes are on the crystal's structure and ground state.", "DFT often gives a metal weak moments that the real one lacks, so this one's may not be real."]}, "run_times": {"this_property": ["Our DFT code, r²SCAN single point with density of states (8 atoms, 10×10×10 k-mesh, 18×18×18 k-mesh for the density of states, spin-polarised): 45 s on 16 vCPUs (AMD EPYC)."]}}